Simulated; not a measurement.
{"formula": "Cr2Al3", "space_group": "P4_132", "property": "magnetocrystalline anisotropy and orbital moments", "method": {"name": "r²SCAN with spin–orbit coupling, by second variation with a local stand-in for r²SCAN's exchange–correlation kernel in the spins' response", "program": "dft", "known_error": "We haven't tested its orbital moments against measurements."}, "notes": ["Orbital moments are means over a site's atoms, within atomic spheres, in second variation, and positive where parallel to the atom's spin.", "The finest k-mesh has 128 points, with 161 empty bands and a smearing of 0.1 eV.", "The remaining notes are on the crystal's structure and ground state.", "r²SCAN puts the magnetic metals Cr, Fe and Co too low in energy beside many of their compounds, so one that has been made can seem unstable, most of all where that element is among its competing phases.", "r²SCAN can give a metal moments that are too large, or that the real one lacks, and can choose the wrong order."], "values": {"anisotropy_constant_MJ_per_m3": null, "orbital_moments_μB": {"spins along a": {"Cr": -0.01}}}, "structure": {"cell": {"a": 6.62}, "sites": [["Cr", "8c", 0.0689, 0.0689, 0.0689], ["Al", "12d", 0.125, 0.2046, 0.4546]], "relaxed_in": "r²SCAN", "starting_structure": "a guess, made by putting other elements into another crystal's structure, and relaxing or resizing it with learned potentials"}, "ground_state": {"method": "r²SCAN", "program": "dft", "energy_above_hull_meV_per_atom": 91, "magnetic_order": "antiferromagnetic"}, "notes_on_the_results": {"notes": ["In the calculated order, spins are opposed in all of the Cr–Cr pairs at 2.46 Å. The real crystal's pattern can be another.", "Spin–orbit coupling is added to the collinear state by second variation. In r²SCAN the spin moments within atomic spheres are Cr ±2.45 μB.", "The crystal and its order are cubic, so to second order in the coupling no direction is favoured. The fourth-order constant that is left isn't calculated. In a metal it is usually some hundredths of a MJ/m³, but can be much more where an atom has a large orbital moment."]}, "run_times": {"this_property": ["r²SCAN single point with force-theorem magnetic anisotropy (20 atoms, 128 k-points, spin-polarised): 44 s on 16 vCPUs (AMD EPYC)."]}}